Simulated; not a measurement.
{"formula": "C14H10O5", "space_group": "P-1", "property": "Bader charges", "method": {"name": "r²SCAN+rVV10, with Bader's analysis of the density", "program": "our DFT code", "known_error": "In our tests on over 100 crystals, our DFT code's and VASP's mean charges of an element differed by 0.01 e in the median, and by about 0.3 e at most, in perchlorates, where our DFT code's match a calculation with all the electrons."}, "notes": ["Sites are numbered by element in the order of the structure's list, and are given only where an element's atoms differ by 0.05 e or more.", "A Bader charge is not an oxidation state: in a salt it's usually smaller, and in an alloy it also counts how the atoms share the space.", "Our own script averages the atoms' charges, and gives any maximum of the density on a bond between two like atoms of a non-metal or metalloid to those atoms.", "The remaining notes are on the crystal's structure and ground state.", "In a crystal of molecules, the gap in r²SCAN+rVV10 was typically 35 to 45% narrower than by G₀W₀ in our tests."], "values": {"mean_charges_e": {"C": 0.3, "H": 0.2, "O": -1.23}, "charges_of_unlike_sites_e": {"C1": 1.65, "C2": -0.01, "C3": 0.46, "C4": 0.48, "C5": 0.0, "C6": -0.02, "C7": -0.02, "C8": 0.0, "C9": -0.02, "C10": 1.64, "C11": 0.0, "C12": -0.02, "C13": 0.0, "C14": 0.01, "H1": 0.66, "H2": 0.08, "H3": 0.66, "H4": 0.06, "H5": 0.07, "H6": 0.09, "H7": 0.11, "H8": 0.11, "H9": 0.07, "H10": 0.1, "O1": -1.19, "O2": -1.23, "O3": -1.25, "O4": -1.26, "O5": -1.24}, "mean_basin_volumes_Å3": {"C": 9.6, "H": 5.1, "O": 16.4}}, "structure": {"cell": {"a": 5.272, "b": 6.335, "c": 16.524, "alpha": 87.77, "beta": 83.07, "gamma": 79.78}, "sites": [["C", "2i", -0.0032, 0.2456, 0.0629], ["C", "2i", -0.0021, 0.0398, 0.1075], ["C", "2i", -0.0077, 0.6559, 0.1927], ["C", "2i", 0.159, 0.389, 0.2853], ["C", "2i", 0.2285, 0.1865, 0.8004], ["C", "2i", 0.2256, 0.9944, 0.843], ["C", "2i", 0.2178, 0.8786, 0.1005], ["C", "2i", 0.2065, 0.1684, 0.3007], ["C", "2i", 0.2162, 0.6858, 0.1429], ["C", "2i", 0.2733, 0.8765, 0.5607], ["C", "2i", 0.2822, 0.5264, 0.3244], ["C", "2i", 0.3882, 0.0866, 0.3526], ["C", "2i", 0.466, 0.4422, 0.3755], ["C", "2i", 0.4763, 0.7791, 0.6112], ["H", "2i", 0.0251, 0.8172, 0.4926], ["H", "2i", 0.1004, 0.0667, 0.2717], ["H", "2i", 0.205, 0.4097, 0.9904], ["H", "2i", 0.23, 0.6979, 0.3149], ["H", "2i", 0.399, 0.2177, 0.7619], ["H", "2i", 0.395, 0.8687, 0.8379], ["H", "2i", 0.3853, 0.5594, 0.1369], ["H", "2i", 0.3891, 0.903, 0.0607], ["H", "2i", 0.4309, 0.9164, 0.3662], ["H", "2i", 0.4344, 0.4529, 0.5945], ["O", "2i", 0.022, 0.5364, 0.7665], ["O", "2i", 0.1725, 0.7395, 0.5225], ["O", "2i", 0.2007, 0.6159, 0.9363], ["O", "2i", 0.2035, 0.0734, 0.5562], ["O", "2i", 0.2211, 0.2687, 0.0227]], "relaxed_in": "r²SCAN+rVV10", "starting_structure": "a measured one from the Crystallography Open Database"}, "ground_state": {"method": "r²SCAN+rVV10", "program": "our DFT code", "energy_above_hull_meV_per_atom": 205, "magnetic_order": "none"}, "run_times": {"this_property": ["Our DFT code, r²SCAN+rVV10 single point with Bader charges (58 atoms, 84 k-points): 20 s on 16 vCPUs (AMD EPYC)."]}}